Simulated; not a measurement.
{"formula": "Sr5Pa3O12", "space_group": "P-62m", "property": "magnetic moments under pressure", "method": {"name": "r²SCAN, from cells of slightly less and more volume with the shape and atoms relaxed, at 0 K", "program": "dft", "known_error": "In our tests of r²SCAN on three strongly magnetic metals, the net moment's fall with pressure was within 12% of the measured one in two of them, but three times too small in YFe₂, and in 29 crystals whose d ln m/d ln V was 1 or more, another meta-GGA found no magnetic order in half, and typically differed by a factor of two in the rest."}, "notes": ["The values leave out spin–orbit coupling.", "The remaining notes are on the crystal's structure and ground state.", "Few compounds of Pa have been made, so a missing competing phase is likelier than usual.", "r²SCAN can give a metal moments that are too large, or that the real one lacks, and can choose the wrong order."], "caution": "The crystal's structure or ground state is in some doubt; see the notes after the results.", "structure": {"cell": {"a": 10.179, "c": 3.619}, "sites": [["Sr", "2c", "1/3", "2/3", 0], ["Sr", "3f", 0.2849, 0, 0], ["Pa", "3g", 0.656, 0, 0.5], ["O", "3f", 0.5264, 0, 0], ["O", "3f", 0.7922, 0, 0], ["O", "6k", 0.2052, 0.4468, 0.5]], "relaxed_in": "r²SCAN", "starting_structure": "a guess, made by putting other elements into another crystal's structure, and relaxing or resizing it with learned potentials"}, "values": {"log_moment_slope_with_log_volume": 0.2, "hydrostatic_bulk_modulus_GPa": 94.5}, "ground_state": {"method": "r²SCAN", "program": "dft", "energy_above_hull_meV_per_atom": 0, "magnetic_order": "ferromagnetic", "kind_of_order_is_decided_in_this_method": false}, "notes_on_the_results": {"notes": ["With 2% less and more volume (steps of 0.02 in ln V), and the shape and atoms relaxed, in the same magnetic order, the pressure changes by +1.98 and −1.80 GPa, which is a bulk modulus of 94.5 GPa. Each 1% of volume changes a by 0.42% and c by 0.16%.", "The integral of the spin density's size, which is 0.06 μB per atom, changes by −0.40% when squeezed and by +0.38% when stretched, so d ln m/d ln V is 0.20. The net moment doesn't change.", "The remaining notes are on the crystal's structure and ground state.", "The magnetic order is undecided, since the lowest states are too close to rank with confidence.", "r²SCAN puts the filled 5f levels of protactinium too high and the empty ones too low, which can close a gap, and then makes its magnetic order unreliable. Such salts are usually insulators, so the real crystal may well have a gap."]}, "run_times": {"this_property": ["r²SCAN relaxation in a fixed cell, 5 runs (20 atoms, 350 k-points, spin-polarised): from 2.4 min (3 steps) to 13 min (6 steps) on 16 vCPUs, summing to 39 min."]}}